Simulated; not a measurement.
{"formula": "YHf2Ga9", "space_group": "P4/mmm", "property": "Bader charges", "method": {"name": "r²SCAN, with Bader's analysis of the density", "program": "our DFT code", "known_error": "In our tests on over 100 crystals, our DFT code's and VASP's mean charges of an element differed by 0.01 e in the median, and by about 0.3 e at most, in perchlorates, where our DFT code's match a calculation with all the electrons."}, "notes": ["Sites are numbered by element in the order of the structure's list, and are given only where an element's atoms differ by 0.05 e or more.", "A Bader charge is not an oxidation state: in a salt it's usually smaller, and in an alloy it also counts how the atoms share the space.", "Our own script averages the atoms' charges, and gives any maximum of the density on a bond between two like atoms of a non-metal or metalloid to those atoms.", "Electrons between the atoms, as in an electride, count as an atom's unless the density has a maximum there.", "The values leave out spin–orbit coupling."], "values": {"mean_charges_e": {"Y": 1.47, "Hf": 1.32, "Ga": -0.46}, "charges_of_unlike_sites_e": {"Ga1": -0.49, "Ga2": -0.47, "Ga3": -0.43, "Ga4": -0.45}, "mean_basin_volumes_Å3": {"Y": 14.8, "Hf": 15.1, "Ga": 18.4}}, "structure": {"cell": {"a": 4.131, "c": 12.32}, "sites": [["Y", "1a", 0, 0, 0], ["Hf", "2g", 0, 0, 0.3394], ["Ga", "1c", 0.5, 0.5, 0], ["Ga", "2e", 0, 0.5, 0.5], ["Ga", "2h", 0.5, 0.5, 0.335], ["Ga", "4i", 0, 0.5, 0.1751]], "relaxed_in": "r²SCAN", "starting_structure": "a calculated one from the Alexandria database"}, "ground_state": {"method": "r²SCAN", "program": "our DFT code", "energy_above_hull_meV_per_atom": 43, "magnetic_order": "none"}, "run_times": {"this_property": ["Our DFT code, r²SCAN single point with Bader charges (12 atoms, 432 k-points): 30 s on 4 vCPUs (AMD EPYC)."]}}